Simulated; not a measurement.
{"step": "Ir(C2H4)2(Cp)* → Ir(C2H4)2* + (Cp)*", "abbreviations": {"Cp": "cyclopentadienyl, C5H5"}, "face": "Ir(111)", "about": "Part of a network of reactions for the thermal atomic layer deposition of Ir on itself. The slab was cut from the crystal at rev-vdW-DF2's lattice (a = 3.859 Å), and is 11.1 Å thick, with its lowest 67% of atoms held. In rev-vdW-DF2's tests of this slab with Cl, CO and an adatom, a finer k-mesh than the energies' moved an energy of adsorption by up to 0.02 eV (1.0%), a wider cell (where the site was the same) by 0.05 eV (2.3%), and more held layers by 0.06 eV (2.9%), where the percentages are of those energies' mean size.", "method": "Plane-wave PAW DFT in our DFT code. rev-vdW-DF2 made the structures and vibrations, from starts that learned potentials proposed, and r²SCAN+rVV10, optB88-vdW and RPBE are single points on those structures. optB88-vdW is close kin to rev-vdW-DF2, so their agreement shows little, and RPBE has no dispersion, so it binds large fragments too weakly. A star marks what is adsorbed. Each fragment is alone in its cell on a clean face, where a film that grows is crowded and rough. Energies are electronic, with no zero-point energy unless they say so. The slab is Ir150, with its lowest 100 atoms held, in a cell of 1.61 nm² by 32.5 Å, with a dipole correction. Its k-mesh is 2×2 shifted for structures and 3×3 shifted for energies, which are extrapolated from a Gaussian smearing of 0.2 eV. Each energy had a search for lower electronic states. rev-vdW-DF2's also tested for a magnet, and the other methods have spin only where it found one. Wavenumbers are with the slab held still, so by the reduced mass the stretch of a bond to one of its atoms is too low, by up to about half where that atom is much the lighter. Reactants and products are each at their lowest found, and apart, from runs that aren't among those timed here. For a metal complex that any cycle doses, a whole silane, H2, O2, O3 and N2O, that is only among the forms in which it lands from the gas. Free molecules and solids were relaxed in rev-vdW-DF2 too, in cells and meshes of their own, and each method has one cutoff for them and the slab. Atoms count as bonded within 1.22 times the sum of their covalent radii plus 0.1 Å, and hollows of different stacking aren't told apart.", "search": "The learned potential PET-MAD began 32 scans, and refined the lowest. Another learned potential climbed from 32 copies of the lowest tops. DFT tried 3 of the lowest paths, and a lower one may exist. Moves between sites and conformers are taken to be faster than the step. One calculator jumped between all these structures, which is the likely cause of any warning on its trajectory's energy.", "known_errors": ["Against 15 barriers of small molecules on Ru, Rh, Ir and NiAl, derived from measurements (three are those of functionals that match molecular beams, one of them RPBE), the mean absolute error was 0.41 eV (46% of the mean size) in rev-vdW-DF2, 0.50 (55%) in r²SCAN+rVV10, 0.35 (39%) in optB88-vdW and 0.16 (18%) in RPBE. On average rev-vdW-DF2 put the 7 from the gas 0.56 eV (77%) too low, the 5 splittings on the surface 0.29 eV (31%) too low and the 3 recombinations 0.28 eV (22%) too high. In rev-vdW-DF2, 29 differences between them of over 0.2 eV (0.87 on average) were 58% off, and 86% had the right sign. So rev-vdW-DF2 missed our pass mark (0.2 eV and 25%, with differences under 50% off and 85% right in sign). RPBE met it. Trends between faces are barely tested. No measured case had a halogen, a precursor or a large ligand, or was on Mo or a silicide.", "In all 26 whole reactions that were checked against tabulated enthalpies (of metal halides, carbonyls and RuO₄), all four methods put the way from the gaseous precursor to the film too far uphill, by a mean 1.6 to 1.9 eV a molecule (47% to 57% of the mean size). Their spread doesn't show this error, and how it's shared among the steps is unknown.", "A random 162 steps were searched again on PET-MAD alone, about three times as hard and from another seed. In rev-vdW-DF2 its top was over 0.1 eV lower (about 14% of a typical barrier) in 24, and that much higher in 11. Only 10 of the lower ones were converged saddles that lead to the products, and those were at most 0.5 eV lower.", "As a test of the program alone, VASP made r²SCAN+rVV10 single points on the same structures for 1099 steps of smaller fragments without spin. Its barriers differed from our DFT code's by a mean 0.004 eV (0.6% of their mean size), and by at most 0.03."], "outcome": "On the lowest proposed path DFT couldn't converge this step's saddle, so the barrier is only an estimate, which may be too high or too low. The top is no stationary point: DFT relaxed it with its reacting coordinates held where PET-MAD's path was highest, and with springs on any other bond within the adsorbate that was about to part. Its distances from the slab were held too, as a first relaxation slid away from that point or was otherwise unsound. ", "reaction_energy_eV": {"rev-vdW-DF2": -2.73, "r²SCAN+rVV10": -3.06, "optB88-vdW": -2.58, "RPBE": -1.78, "range": "1.28 eV, 50% of their mean size (0.48 eV without RPBE)", "signs": "agree"}, "in_rev-vdW-DF2": {"apart": {"Ir(C2H4)2(Cp)*": "C to 1 Ir", "Ir(C2H4)2*": "Ir to 3 Ir; C to 1 Ir", "(Cp)*": "C to 1 Ir (×5)"}, "at_the_top": {"bonds_to_the_slab_Å": {"C16–Ir(s)": [2.16], "C18–Ir(s)": [2.14], "C22–Ir(s)": [2.2]}, "own_bonds_Å": {"Ir1–C2": 2.09, "Ir1–C5": 2.12, "C2–C5": 1.43, "Ir1–C8": 2.13, "Ir1–C11": 2.16, "C8–C11": 1.42, "Ir1–C14": 2.12, "C14–C16": 1.5, "C16–C18": 1.52, "C18–C20": 1.46, "Ir1–C22": 2.27, "C14–C22": 1.49, "C20–C22": 1.46}, "bader_charge_e": 0.05, "bader_charges_e": {"Ir1": 0.47, "C2": -0.08, "C5": -0.08, "C8": -0.08, "C11": -0.1, "C14": -0.15, "C16": -0.08, "C18": -0.08, "C20": -0.1, "C22": -0.23}, "work_function_eV": {"clean": 5.75, "with_it": 4.67}, "d_band_centre_of_the_bonded_atoms_when_clean_eV": -2.13, "largest_move_of_a_slab_atom_Å": 0.12, "wavenumbers_cm-1": "105i 56i 13 32 48 70 81 86 156 172 189 206 235 383 428 441 457 484 496 541 601 687 724 728 730 761 796 799 817 836 850 861 891 897 916 927 942 950 956 972 1001 1003 1022 1176 1178 1181 1189 1194 1199 1240 1287 1308 1416 1424 1473 1483 2887 2975 2993 3004 3009 3010 3032 3043 3061 3072 3074 3090 3097"}}, "notes": ["Ir(C2H4)2(Cp)* is taken as it lands from the gas, with no full bond from its Ir to the slab. A form with one may be much lower, and may be the one in which it lands on another face.", "Whatever has over nine atoms other than H is in a wider cell than the rest. Each energy is taken against its own cell's clean slab.", "In RPBE the reactant lies above the free molecule at this structure, so that method's rates here mean little."], "run_times": ["a search for a fragment's poses with the learned potential PET-MAD (173 atoms): 1,392 s on 16 vCPUs (AMD EPYC).", "a search for a step's saddles with the learned potential PET-MAD (173 atoms): 3,758 s on 16 vCPUs (AMD EPYC).", "rev-vdW-DF2 search for a saddle and its ends in our DFT code, with the learned potential PET-MAD choosing the steps, 2 runs (173 atoms): 8,413 to 26,658 s each on 16 vCPUs (AMD EPYC).", "rev-vdW-DF2 relaxation of a slab in our DFT code (150 atoms): 177 s on 16 vCPUs (AMD EPYC).", "a run of our DFT code that needed more memory, 2 runs (150 to 173 atoms): 257 to 413 s each on 16 vCPUs (AMD EPYC, Intel Xeon).", "rev-vdW-DF2 single point on a slab in our DFT code, with a search for lower electronic states, 2 runs (150 to 173 atoms): 979 to 1,355 s each on 32 vCPUs (AMD EPYC, Intel Xeon).", "r²SCAN+rVV10 single point on a slab in our DFT code, with a search for lower electronic states, 2 runs (150 to 173 atoms): 796 to 1,217 s each on 16 vCPUs (AMD EPYC, Intel Xeon).", "optB88-vdW single point on a slab in our DFT code, with a search for lower electronic states, 2 runs (150 to 173 atoms): 234 to 409 s each on 16 vCPUs (AMD EPYC, Intel Xeon).", "RPBE single point on a slab in our DFT code, with a search for lower electronic states, 2 runs (150 to 173 atoms): 158 to 397 s each on 16 vCPUs (AMD EPYC).", "rev-vdW-DF2 single point on a slab in our DFT code, with a search for lower electronic states (150 atoms): 92 s on 16 vCPUs (AMD EPYC).", "searches for saddles and their ends with a learned potential, and not DFT (173 atoms): 54 s on one shared H100.", "rev-vdW-DF2 relaxation of a held top in our DFT code, with the learned potential PET-MAD choosing the steps (173 atoms): 418 s on 16 vCPUs (AMD EPYC).", "rev-vdW-DF2 force constants of an adsorbate by finite differences in our DFT code, 4 runs (173 atoms): 2,108 to 3,419 s each on 16 vCPUs (AMD EPYC, Intel Xeon)."]}